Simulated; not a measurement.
{"formula": "PtS2", "space_group": "P-3m1", "property": "Seebeck coefficient against doping and temperature", "of": {"carriers": "holes"}, "method": {"name": "Boltzmann equation at a constant relaxation time, on r²SCAN's bands with spin–orbit coupling and without rVV10", "program": "The DFT code and BoltzTraP2 26.3.1", "known_error": "In our tests on 18 doped crystals with gaps under 1 eV in r²SCAN, it missed 76 measured coefficients by 24 μV/K in the median, and nine in ten by under 100."}, "notes": ["BoltzTraP2 interpolated the bands from 507 k-points that symmetry leaves distinct, and misses further points near the edges by about 1 meV.", "Each mass is that of one parabolic band with as many holes and the same conductivity or Seebeck coefficient. Those are of the holes alone, and count the undoped crystal's own among them.", "The values without an axis are for grains of all orientations side by side.", "While one sign of carrier conducts, the coefficient depends on how the relaxation time changes with energy, and not on its length. The second set of values has scattering in proportion to the density of states, which in doped crystals missed measurements by more, nearly always falling short, and sometimes had the wrong sign.", "Doping only moves the Fermi level in the static crystal's bands, which is crude at 10²¹ per cm³. Phonon drag and polarons are left out, and whether the crystal can be so doped or so heated isn't calculated."], "caution": "Some of these results are doubtful; see the notes after them.", "structure": {"cell": {"a": 3.552, "c": 5.127}, "sites": [["Pt", "1a", 0, 0, 0], ["S", "2d", "1/3", "2/3", 0.2391]], "relaxed_in": "r²SCAN+rVV10", "starting_structure": "a measured one from the Crystallography Open Database"}, "values": {"net_doping_per_cm3": [1e+18, 1e+19, 1e+20, 1e+21], "seebeck_coefficient_microvolt_per_K": {"300 K": [641, 443, 247, 73], "600 K": [697, 517, 320, 137], "900 K": [-54, 451, 367, 180]}, "seebeck_coefficient_with_scattering_by_density_of_states_microvolt_per_K": {"300 K": [609, 412, 224, 54], "600 K": [653, 488, 292, 105], "900 K": [-89, 406, 337, 153]}, "seebeck_coefficient_by_axis_microvolt_per_K": {"a": {"300 K": [645, 447, 252, 80], "600 K": [707, 527, 330, 148], "900 K": [-30, 467, 378, 190]}, "c": {"300 K": [633, 435, 238, 57], "600 K": [675, 495, 298, 108], "900 K": [-110, 410, 337, 148]}}, "conductivity_over_relaxation_time_1e18_per_ohm_m_s": {"300 K": [0.035, 0.35, 3.4, 32], "600 K": [0.033, 0.32, 3.2, 31], "900 K": [0.19, 0.35, 3.1, 30]}, "conductivity_over_relaxation_time_by_axis_1e18_per_ohm_m_s": {"a": {"300 K": [0.034, 0.34, 3.3, 33], "600 K": [0.034, 0.33, 3.3, 33], "900 K": [0.2, 0.38, 3.4, 34]}, "c": {"300 K": [0.037, 0.37, 3.6, 29], "600 K": [0.031, 0.3, 3.0, 25], "900 K": [0.17, 0.3, 2.5, 22]}}, "undoped_seebeck_coefficient_microvolt_per_K": {"600 K": -258, "900 K": -174}, "undoped_seebeck_coefficient_with_scattering_by_density_of_states_microvolt_per_K": {"600 K": -426, "900 K": -189}, "undoped_seebeck_coefficient_by_axis_microvolt_per_K": {"a": {"600 K": -253, "900 K": -152}, "c": {"600 K": -270, "900 K": -225}}, "undoped_conductivity_over_relaxation_time_1e18_per_ohm_m_s": {"600 K": 0.0068, "900 K": 0.2}, "undoped_conductivity_over_relaxation_time_by_axis_1e18_per_ohm_m_s": {"a": {"600 K": 0.0069, "900 K": 0.21}, "c": {"600 K": 0.0064, "900 K": 0.18}}, "undoped_carriers_of_each_sign_per_cm3": {"600 K": 7.4e+16, "900 K": 2.4e+18}, "fermi_level_below_the_valence_band_top_eV": {"300 K": [-0.13, -0.07, -0.01, 0.11], "600 K": [-0.31, -0.19, -0.07, 0.09], "900 K": [-0.43, -0.33, -0.15, 0.06]}, "conductivity_mass_in_electron_masses": {"300 K": [0.81, 0.81, 0.82, 0.89], "600 K": [0.87, 0.87, 0.88, 0.92], "900 K": [0.91, 0.91, 0.91, 0.94]}, "seebeck_mass_in_electron_masses": {"300 K": [3.1, 3.1, 3.1, 2.5], "600 K": [2.8, 2.8, 2.8, 2.7], "900 K": [2.7, 2.7, 2.7, 2.7]}, "highest_power_factor_over_relaxation_time_1e10_W_per_m_K2_s": {"300 K": 25, "600 K": 57, "900 K": 96}, "doping_at_that_power_factor_per_cm3": {"300 K": 3e+20, "600 K": 9e+20, "900 K": 1e+21}, "seebeck_coefficient_at_that_power_factor_microvolt_per_K": {"300 K": 165, "600 K": 142, "900 K": 180}, "gap_of_these_bands_eV": 0.85}, "ground_state": {"method": "r²SCAN+rVV10", "program": "dft", "energy_above_hull_meV_per_atom": 0, "magnetic_order": "none"}, "notes_on_the_results": {"notes": ["The undoped crystal's own electrons and holes change the coefficient by 10 μV/K or more up to 10¹⁸ per cm³ at 600 K and up to 10¹⁹ at 900 K, and the second set's often at heavier doping and lower temperature too. Those values, of which some even have their sign reversed, hang on the gap, and on giving electrons and holes the same relaxation time. r²SCAN usually makes a gap too narrow. HSE06 gives these bands a gap of 1.29 eV.", "The bands have a gap of 0.85 eV, against a gap of 0.80 eV without spin–orbit coupling.", "Within 0.3 eV of their top, the valence bands have maxima at a point near k = (0, 0.17, 0.18) (6 valleys). Here k is in the reciprocal axes of the conventional cell. Valleys with a barrier of under 15 meV between them count as one.", "The undoped values hang on the gap, and the coefficient above all on the assumption that electrons and holes have the same relaxation time. At 600 K they hold only for a perfect crystal, since a real one's defects can outnumber so few carriers. At 300 K the gap is too wide for the sums to give them.", "The highest power factor is sought among the dopings of 10¹⁷ to 10²¹ per cm³ that give the coefficient the carriers' own sign, and leave the Fermi level within 0.5 eV of the gap. At 900 K it is still rising at one of those limits.", "The remaining notes are on the crystal's structure and ground state.", "At its size, the gap in r²SCAN+rVV10 is typically 20 to 40% too narrow, by our tests, and can be under half the real one."]}, "run_times": {"this_property": ["r²SCAN single point, 2 runs (3 atoms): 2 s (240 k-points) and 7 s (864 k-points) on 4 vCPUs (Intel Xeon).", "r²SCAN single point with band energies, 3 runs (3 atoms, 450 k-points): from 4 s (bands at 47 k-points) to 11 s (bands at 232 k-points) on 4 vCPUs (Intel Xeon), summing to 21 s.", "r²SCAN+SOC single point with band energies, 2 runs (3 atoms, 384 k-points): 15 s (bands at 157 k-points) and 19 s (bands at 98 k-points) on 4 vCPUs.", "r²SCAN+SOC single point with band energies (3 atoms, 384 k-points, bands at 292 k-points): 13 s on 16 vCPUs (Intel Xeon).", "BoltzTraP2, band interpolation and Boltzmann transport (3 atoms, 4 bands, 507 irreducible k-points): 13 s on 4 vCPUs (AMD EPYC).", "BoltzTraP2, band interpolation and search for valleys (3 atoms, 4 bands, 507 irreducible k-points): 10 s on 4 vCPUs (AMD EPYC).", "Together these used 9.3 vCPU-minutes."]}}